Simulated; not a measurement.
{"formula": "Sc4Rh5In", "space_group": "P4/mmm", "property": "electric field gradients and quadrupole couplings", "method": {"name": "r²SCAN", "program": "dft", "known_error": "In our tests on 74 crystals, 83 quadrupole couplings of various elements lay typically 10% from the measured ones, and within 25% four times in five, though small ones can be far off."}, "notes": ["The gradients are for atoms at rest. Vzz is the tensor's principal value of largest size. A coupling is the size of eQVzz/h, for the isotope's tabulated quadrupole moment Q (Stone, IAEA, INDC(NDS)-0833, 2021). A site's number counts its element's sites in the structure's order.", "Spin–orbit coupling is left out, which can move the gradients at and beside In. In our tests it moved some heavy elements' by next to nothing, and Bi's in Bi₂Se₃ by over half."], "values": {"sites": {"Sc1": {"Vzz_1e21_V_per_m2": 0.43, "asymmetry": 0.0, "isotope": "45Sc", "quadrupole_coupling_size_MHz": 2.27, "highest_NQR_line_MHz": 0.487}, "Sc2": {"Vzz_1e21_V_per_m2": 0.5, "asymmetry": 0.0, "isotope": "45Sc", "quadrupole_coupling_size_MHz": 2.63, "highest_NQR_line_MHz": 0.565}, "Rh1": {"Vzz_1e21_V_per_m2": -1.89, "asymmetry": 0.0}, "Rh2": {"Vzz_1e21_V_per_m2": -1.14, "asymmetry": 0.0}, "Rh3": {"Vzz_1e21_V_per_m2": -2.93, "asymmetry": 0.0}, "In": {"Vzz_1e21_V_per_m2": -4.49, "asymmetry": 0.0, "Vzz_axis": "along c", "isotope": "115In", "quadrupole_coupling_size_MHz": 83.9, "highest_NQR_line_MHz": 14.0}}}, "structure": {"cell": {"a": 3.22, "c": 15.916}, "sites": [["Sc", "2g", 0, 0, 0.1007], ["Sc", "2g", 0, 0, 0.3017], ["Rh", "1c", 0.5, 0.5, 0], ["Rh", "2h", 0.5, 0.5, 0.1997], ["Rh", "2h", 0.5, 0.5, 0.3988], ["In", "1b", 0, 0, 0.5]], "relaxed_in": "r²SCAN", "starting_structure": "a calculated one from the Alexandria database"}, "ground_state": {"method": "r²SCAN", "program": "dft", "energy_above_hull_meV_per_atom": 37, "magnetic_order": "none"}, "notes_on_the_results": {"notes": ["By Löwdin's projections, In's p orbital along the axis of Vzz holds 0.83 electrons, and the two across it 0.72 each on average. These counts move charge from anions to cations, so they compare only between sites with like neighbours, and to about 0.03 electron. In our tests an imbalance of under 0.2 electron followed the gradient poorly.", "At Sc1, Sc2, Rh1, Rh2 and Rh3, a coarser mesh of k-points may change the gradient by up to a quarter, or by 0.04 × 10²¹ V/m² where it is small."]}, "run_times": {"this_property": ["r²SCAN single point with electric field gradients (10 atoms, 2,400 k-points): 15 s on 16 vCPUs (AMD EPYC).", "r²SCAN single point with electric field gradients (10 atoms, 1,176 k-points): 32 s on 4 vCPUs (AMD EPYC).", "r²SCAN single point (10 atoms, 512 k-points): 25 s on 4 vCPUs (AMD EPYC).", "Together these used 7.8 vCPU-minutes."]}}